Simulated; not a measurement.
{"formula": "Ba8AgAu4", "space_group": "C2/m", "property": "electric field gradients and quadrupole couplings", "method": {"name": "r²SCAN", "program": "dft", "known_error": "In our tests on 74 crystals, 83 quadrupole couplings of various elements lay typically 10% from the measured ones, and within 25% four times in five, though small ones can be far off."}, "notes": ["The gradients are for atoms at rest. Vzz is the tensor's principal value of largest size. A coupling is the size of eQVzz/h, for the isotope's tabulated quadrupole moment Q (Stone, IAEA, INDC(NDS)-0833, 2021). A site's number counts its element's sites in the structure's order. The gradients are calculated with harder PAW data than usual, which can change the gradients at elements other than Au by about a tenth.", "Spin–orbit coupling is left out, which can move the gradients at and beside Au. In our tests it moved some heavy elements' by next to nothing, and Bi's in Bi₂Se₃ by over half."], "caution": "Some of these results are doubtful; see the notes after them.", "structure": {"cell": {"a": 20.667, "b": 4.724, "c": 15.022, "beta": 131.27}, "sites": [["Ba", "4i", 0.0387, 0, 0.6898], ["Ba", "4i", 0.3253, 0, 0.4017], ["Ba", "4i", 0.326, 0, 0.9618], ["Ba", "4i", 0.3997, 0, 0.7579], ["Ag", "2a", 0, 0, 0], ["Au", "4i", 0.1863, 0, 0.4534], ["Au", "4i", 0.3208, 0, 0.1764]], "relaxed_in": "r²SCAN", "starting_structure": "a calculated one from the Alexandria database"}, "values": {"sites": {"Ba1": {"Vzz_1e21_V_per_m2": 5.34, "asymmetry": 0.28, "isotope": "137Ba", "quadrupole_coupling_size_MHz": 30.5, "highest_NQR_line_MHz": 15.4}, "Ba2": {"Vzz_1e21_V_per_m2": -9.88, "asymmetry": 0.96, "isotope": "137Ba", "quadrupole_coupling_size_MHz": 56.4, "highest_NQR_line_MHz": 32.2}, "Ba3": {"Vzz_1e21_V_per_m2": -2.3, "asymmetry": 0.47, "isotope": "137Ba", "quadrupole_coupling_size_MHz": 13.1, "highest_NQR_line_MHz": 6.79}, "Ba4": {"Vzz_1e21_V_per_m2": 11.5, "asymmetry": 0.2, "isotope": "137Ba", "quadrupole_coupling_size_MHz": 65.9, "highest_NQR_line_MHz": 33.1}, "Ag": {"Vzz_1e21_V_per_m2": -5.15, "asymmetry": 0.02}}}, "ground_state": {"method": "r²SCAN", "program": "dft", "energy_above_hull_meV_per_atom": 58, "magnetic_order": "none"}, "notes_on_the_results": {"notes": ["By Löwdin's projections, Au1's d orbitals hold 9.71 electrons, and dxy + dx²−y² − (dxz + dyz)/2 − dz² is +0.01, with z along the axis of Vzz; Au2's d orbitals hold 9.69 electrons, and dxy + dx²−y² − (dxz + dyz)/2 − dz² is 0.00, with z along the axis of Vzz. These counts move charge from anions to cations, so they compare only between sites with like neighbours, and to about 0.03 electron. A positive imbalance makes Vzz more positive, but uneven p orbitals, which aren't counted, often outweigh it.", "At Ba1, Ba2, Ba3, Ba4 and Ag, a coarser mesh of k-points may change the gradient by up to a quarter, or by 0.04 × 10²¹ V/m² where it is small.", "Where the asymmetry is near 1, Vzz's sign and axis say little."]}, "run_times": {"this_property": ["r²SCAN single point with electric field gradients, 2 runs (13 atoms, 800 eV cutoff): 69 s (192 k-points) and 1.9 min (375 k-points) on 16 vCPUs (AMD EPYC).", "r²SCAN single point (13 atoms, 192 k-points): 42 s on 16 vCPUs (AMD EPYC).", "Together these used 60 vCPU-minutes."]}}